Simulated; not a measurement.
{"formula": "Ni4CuSi", "space_group": "C2/m", "property": "orbital make-up of the electronic states", "method": {"name": "r²SCAN, with Löwdin's projections of the states", "program": "our DFT code", "known_error": "In our tests on 61 crystals, our DFT code and VASP agreed within 0.05 eV on a centre and 1 point on a share nine times in ten, but another choice of orbitals often changes a share by 10 to 60% of itself, and typically moves a centre by 0.1 eV, or by 0.3 for an early metal's d and 0.7 for a metal's p."}, "notes": ["Our DFT code projects the states on free atoms' orbitals, made orthogonal by Löwdin's method, and our own script averages over energy, so counts and shares are approximate.", "A shell's centre is the mean energy of the middle 80% of its filled states, over all its element's atoms, and its marks are the means around their 10% and 90% points. Its count includes its share of the bonds, so a formally empty shell has one too.", "Energies are from the Fermi level, and states are counted down to −12 eV, or −17 for Si 3p. A shell may have gaps between its marks, so its centre is a mean and needn't be a level. Weight in a distant band can pull a mark far out, and the centre too.", "Densities of states are of both spins, and are converged to about 5%, except beside narrow peaks and in dips. Those at the Fermi level are averaged over about 0.1 eV, so beside a steep edge they take in its tail.", "The rest of the states lies in shells that aren't named, such as most elements' outer s, or in no orbital, as between the atoms. Most metals' empty p shells aren't projected on, so their neighbours' counts and shares take in part of that weight."], "structure": {"cell": {"a": 8.366, "b": 2.565, "c": 6.459, "beta": 112.82}, "sites": [["Ni", "4i", 0.33, 0, 0.1796], ["Ni", "4i", 0.3468, 0, 0.658], ["Cu", "2a", 0, 0, 0], ["Si", "2c", 0, 0, 0.5]], "relaxed_in": "r²SCAN", "starting_structure": "a calculated one from the Alexandria database"}, "values": {"filled_shells": {"Ni 3d": {"electrons_per_atom": 8.9, "centre_eV": -1.93, "lower_mark_eV": -4.0, "upper_mark_eV": -0.5}, "Cu 3d": {"electrons_per_atom": 9.7, "centre_eV": -3.02, "lower_mark_eV": -4.4, "upper_mark_eV": -1.3}, "Si 3p": {"electrons_per_atom": 3.1, "centre_eV": -5.33, "lower_mark_eV": -8.8, "upper_mark_eV": -2.0}}, "states_at_the_fermi_level_per_eV_per_atom": 0.61, "mean_states_per_eV_per_atom_in_ranges_from_the_fermi_level": {"−1.5 to 0 eV": 1.83, "−0.3 to 0 eV": 0.97, "0 to 0.3 eV": 0.55, "0 to 1.5 eV": 0.41}, "shares_at_the_fermi_level_percent": {"Ni 3d": 76, "Si 3p": 6, "Cu 3d": 6, "the rest": 12}, "states_at_the_fermi_level_per_eV_per_atom_of_its_element": {"Ni 3d": 0.7, "Cu 3d": 0.2, "Si 3p": 0.22}}, "ground_state": {"method": "r²SCAN", "program": "our DFT code", "energy_above_hull_meV_per_atom": 94, "magnetic_order": "none"}, "notes_on_the_results": {"notes": ["Within 1.5 eV of the Fermi level the density of states, per eV and atom and averaged over about 0.1 eV, is highest (2.70) at −0.55 eV. Within 1.5 eV of the Fermi level it is lowest (0.31) at +1.10 eV."]}, "run_times": {"this_property": ["Our DFT code, r²SCAN single point with density of states (6 atoms, 15×15×15 k-mesh, 28×28×28 k-mesh for the density of states): 82 s on 16 vCPUs (AMD EPYC)."]}}